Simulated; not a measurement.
{"formula": "Nb6C5", "space_group": "C2/m", "property": "surface energy and work function", "of": {"face": "(1 3 1)", "termination": "Nb6C5, with Nb6C5 at 2.24 Å beneath it as cut"}, "method": {"name": "r²SCAN on a slab", "program": "dft", "known_error": "In our r²SCAN tests, work functions were 0.2 eV too low on average and up to 0.7 (37 faces of 16 crystals), and five elements' mean surface energies within 21% of measurement; compounds' are untested."}, "notes": ["The surface stress is rough: in our test on one face of a metal, it went from 0.8 to 1.9 N/m with the mesh and the thickness.", "The cut breaks 39.9 Nb–Nb (3.07 to 3.35 Å) and 16.6 Nb–C (2.14 to 2.28 Å) bonds per nm², for the two new faces together.", "The slab is bare and stoichiometric. A learned potential (PET-OMat) chose its cut and starting positions, from which r²SCAN relaxed it. A reconstruction may have been missed, and no other thickness was tried."], "caution": "The crystal's structure or ground state is in some doubt; see the notes after the results.", "values": {"surface_energy_J_per_m2": 1.9, "work_function_eV": 3.66, "tensile_surface_stress_averaged_over_directions_N_per_m": 3.9, "outer_atoms_move_out_from_slab_middle_A": {"Nb": {"least": -0.22, "greatest": -0.04}, "C": 0.07}}, "structure": {"cell": {"a": 5.489, "b": 9.495, "c": 5.479, "beta": 109.68}, "sites": [["Nb", "4i", 0.2358, 0, 0.7644], ["Nb", "8j", 0.2404, 0.1765, 0.2466], ["C", "2a", 0, 0, 0], ["C", "4g", 0, 0.3332, 0], ["C", "4h", 0, 0.1647, 0.5]], "relaxed_in": "r²SCAN", "starting_structure": "a measured one from the Crystallography Open Database", "slab": {"atoms": 55, "thickness_A": 11.2, "surface_cell": {"a": 7.07, "b": 8.97, "gamma": 71.6}}}, "ground_state": {"method": "r²SCAN", "program": "dft", "energy_above_hull_meV_per_atom": 0, "magnetic_order": "none"}, "notes_on_the_results": {"notes": ["The remaining notes are on the crystal's structure and ground state.", "Learned potentials relaxed some other structures of this formula and put them higher, and DFT didn't calculate them, so one may still be lower."]}, "run_times": {"this_property": ["The learned potential PET-OMat, screening and relaxations of candidate slabs, 3 runs (at most 112 atoms): from 43 s (1 face) to 4.6 min (17 faces) on 16 vCPUs (AMD EPYC), summing to 6.5 min.", "r²SCAN relaxation in a fixed cell, 3 runs (cell with vacuum, 5 steps): from 2.5 min (55 atoms, 24 k-points) to 6.1 min (66 atoms, 30 k-points) on 16 vCPUs (AMD EPYC), summing to 12 min.", "r²SCAN single point, 6 runs: from 17 s (11 atoms, 1,624 k-points) to 2.2 min (66 atoms, 63 k-points, cell with vacuum) on 16 vCPUs, summing to 7.5 min.", "Together these used 7.0 vCPU-hours.", "These runs were for 3 cuts of its faces together."]}}